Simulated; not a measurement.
{"formula": "C16H13ClO2S", "space_group": "P-1", "property": "doping limits", "method": {"name": "r²SCAN+rVV10 supercells of the charged native defects, at one k-point, corrected for their size, and set against HSE06's band edges", "program": "VASP 6.6.1, with our DFT code for the band edges and the permittivity, and pydefect 0.10.1 for the correction", "known_error": "Where two crystals' limits differed by 0.75 eV or more, the one with the lower value had reached the higher measured carrier density in 26 of 26 p-type pairs, mostly against three oxides, and 36 of 47 n-type ones, and in wide gaps the limits can be too hopeful by 0.7 eV or more."}, "notes": ["A limit is the Fermi level at which the first of these native defects costs nothing, and says nothing of whether a dopant dissolves or is shallow. The growth may be as rich in Cl as the element is at 0 K, and isn't limited by the hot gas.", "The remaining notes are on the crystal's structure and ground state.", "In a crystal of molecules, the gap in r²SCAN+rVV10 was typically 35 to 45% narrower than by G₀W₀ in our tests."], "caution": "Some of these results are doubtful; see the notes after them.", "structure": {"cell": {"a": 8.394, "b": 7.443, "c": 10.994, "alpha": 90, "beta": 96.54, "gamma": 109.34}, "sites": [["C", "2i", -0.0142, 0.245, 0.4682], ["C", "2i", 0.0031, 0.2308, 0.2455], ["C", "2i", 0.0694, 0.8421, 0.8712], ["C", "2i", 0.0867, 0.8325, 0.6537], ["C", "2i", 0.0817, 0.7493, 0.4241], ["C", "2i", 0.0581, 0.3408, 0.6684], ["C", "2i", 0.0757, 0.3859, 0.7936], ["C", "2i", 0.2325, 0.9773, 0.8923], ["C", "2i", 0.248, 0.9718, 0.6743], ["C", "2i", 0.2031, 0.3881, 0.6072], ["C", "2i", 0.2395, 0.4768, 0.8498], ["C", "2i", 0.3101, 0.0487, 1.0197], ["C", "2i", 0.3203, 0.0416, 0.7919], ["C", "2i", 0.3195, 0.0395, 0.3364], ["C", "2i", 0.3662, 0.4789, 0.663], ["C", "2i", 0.3831, 0.5239, 0.7875], ["H", "2i", 0.0332, 0.644, 0.1562], ["H", "2i", -0.0005, 0.2113, 0.0514], ["H", "2i", 0.1266, 0.3418, 0.2593], ["H", "2i", 0.2388, 0.128, 0.0599], ["H", "2i", 0.2201, 1.0181, 0.2597], ["H", "2i", 0.3171, 0.0296, 0.5978], ["H", "2i", 0.3056, 0.1362, 0.4057], ["H", "2i", 0.4415, 0.1421, 1.0218], ["H", "2i", 0.3077, 0.9294, 0.0784], ["H", "2i", 0.4453, 0.1497, 0.8048], ["H", "2i", 0.4457, 0.0936, 0.3066], ["H", "2i", 0.4922, 0.4082, 0.1628], ["H", "2i", 0.5232, 0.4914, 0.3855], ["O", "2i", 0.1598, 0.3288, 0.4867], ["O", "2i", 0.3088, 0.6839, 0.301], ["S", "2i", 0.2987, 0.8122, 0.4026], ["Cl", "2i", 0.268, 0.5378, 1.006]], "relaxed_in": "r²SCAN+rVV10", "starting_structure": "a measured one from the Crystallography Open Database"}, "values": {"host_band_gap_eV": 3.48, "p_type_limit_above_valence_band_eV": 1.1, "n_type_limit_below_conduction_band_eV": null, "growth_for_these_limits": "the only one that competing phases leave"}, "ground_state": {"method": "r²SCAN+rVV10", "program": "our DFT code", "energy_above_hull_meV_per_atom": 219, "magnetic_order": "none"}, "notes_on_the_results": {"notes": ["The limits are from vacancies of C, H, O, S and Cl; interstitial C, H, O, S and Cl; the antisites C on H, C on O, C on S, C on Cl, H on C, H on O, H on S, H on Cl, O on C, O on H, O on S, O on Cl, S on C, S on H, S on O, S on Cl, Cl on C, Cl on H, Cl on O and Cl on S. Of the sites of C and H, only three each were calculated. Net charges are in brackets, with any spin. The elements' usual charges are no guide here, so each is taken with its electrons paired at growing charges of both signs, up to one that is too great for it, and beyond 4 only as far as its ions' full charges lead. Unpaired electrons are tried where one of those states has a level for them. A listed state needn't be the defect's stable one anywhere in the gap, and at a high charge may include carriers that the host traps beside it. A defect that rebuilds its bonds in a way that wasn't calculated may cost less, which would make a limit too hopeful. The supercell has 132 atoms, and its images lie 9.2 Å apart. There, at one mean-value k-point, away from Γ, VASP relaxed 507 defect structures with PBEsol, and then, with r²SCAN+rVV10, each defect's best at each charge that it held. A relaxation stops, often at its first step in the second functional, once it is predicted to gain under 4 meV more in the first or 8 meV in the second, and that gain is counted. One that runs out of steps may have up to 50 meV left. The size correction (after Kumagai and Oba) uses a static permittivity of 2.6 to 4.7 by axis.", "Aligned by the mean electrostatic potential, HSE06's valence-band top lies 0.32 eV below r²SCAN+rVV10's, and its conduction-band bottom 0.32 eV above r²SCAN+rVV10's, whose gap is 2.84 eV with the supercell's settings. The chemical potentials are bounded by the crystal's competing phases, calculated in our DFT code with r²SCAN+rVV10 at 0 K, and by H₂ and O₂ at 1000 K and 1 bar, with free energies from CODATA and the NIST-JANAF tables. Any lower form of its own formula is ignored. These energies put the crystal 219 meV per atom above its competing phases of other formulas, so it is taken as level with them, which narrows the chemical potentials' range or fixes them. No growth is in equilibrium with so unstable a crystal. Its own atoms' chemical potentials are on average 0.22 eV higher than those that are used, and one element's may be many times that, which could shift a limit either way.", "p-type limit: 1.10 eV, counted from the valence-band top into the gap. With the Fermi level there, H on O (+) costs nothing. This is with chemical potentials, counted from the elements at 0 K, of 0.00 eV for C, −0.32 eV for H, −2.63 eV for O, 0.00 eV for S and −1.24 eV for Cl, in equilibrium with elemental C, elemental S, solid CH₄ from the Materials Project, solid (H₃O)Cl from the Materials Project and solid (H₃O)Cl·2H₂O from the Materials Project. By these energies the crystal can't form from H₂ and O₂ at 1000 K and 1 bar (−0.71 eV for H and −1.10 eV for O).", "In that growth, with the Fermi level at the valence-band top, the formation energies, in the order in which the donors would pin it, are −1.10 eV for H on O (+), −0.42 eV for Cl on O (+), −0.40 eV for interstitial H (+), −0.33 eV for H on S (+), 0.44 eV for S on C (2+), 0.32 eV for the S vacancy (+, spin 1/2), 0.70 eV for S on C (+, spin 1/2), 0.90 eV for S on H (+), 1.02 eV for C on H (+), 1.27 eV for H on C (+), 3.01 eV for interstitial S (2+), 1.61 eV for the H vacancy (+), 1.87 eV for interstitial S (+, spin 1/2), 3.94 eV for interstitial O (2+), 2.00 eV for O on Cl (+), 6.10 eV for Cl on C (3+), 4.32 eV for C on O (2+), 2.18 eV for O on H (+), 2.18 eV for interstitial Cl (+), 2.56 eV for the Cl vacancy (+), 2.84 eV for C on O (+, spin 1/2), 3.04 eV for interstitial O (+, spin 1/2), 3.11 eV for interstitial C (+, spin 1/2), 3.86 eV for Cl on C (+) and 4.85 eV for Cl on S (+). Where a defect costs more at a greater charge, by these energies it never takes that charge with the Fermi level in the gap. For the C vacancy (2+), the O vacancy (2+), a lower form of interstitial Cl (+), C on Cl (+), a lower form of H on C (+), O on C (2+), a lower form of S on C (2+), S on Cl (+), a lower form of Cl on C (+), a lower form of Cl on C (3+) and Cl on C (2+) there is only a rough estimate from PBEsol, by which each would pin the Fermi level later. H on O (+) has 1 S at 1.36 Å, where O had 1 S at 1.50 Å, and lies 0.4 Å off the site.", "n-type limit: not settled, since the atoms didn't settle around one form of H on C (−) and the whole cell rearranged around Cl on O (−), which might pin first. The structures that did settle put it at 0.98 eV or more, counted from the conduction-band bottom into the gap. With the Fermi level at that value, S on Cl (−) costs nothing. This is in the same growth.", "In that growth, with the Fermi level at the conduction-band bottom, the formation energies, in the order in which the acceptors would pin it, are −0.98 eV for S on Cl (−), −0.63 eV for H on S (−), −0.34 eV for S on H (−), −0.12 eV for interstitial C (−, spin 1/2), 0.02 eV for O on Cl (−), 0.04 eV for S on C (−, spin 1/2), 0.12 eV for C on S (−, spin 1/2), 0.26 eV for the C vacancy (2−), 0.22 eV for O on H (−), 0.44 eV for interstitial C (2−), 0.23 eV for H on O (−), 0.43 eV for the C vacancy (−, spin 1/2), 0.50 eV for interstitial H (−), 0.61 eV for the H vacancy (−), 1.33 eV for S on C (2−), 1.65 eV for C on O (2−), 1.18 eV for H on C (−), 1.19 eV for C on O (−, spin 1/2), 2.50 eV for the O vacancy (2−), 1.26 eV for the O vacancy (−, spin 1/2), 2.90 eV for interstitial S (2−), 1.57 eV for the Cl vacancy (−), 1.59 eV for interstitial S (−, spin 1/2), 3.23 eV for Cl on C (−), 3.82 eV for C on Cl (−, spin 1) and 4.20 eV for Cl on S (−). Where a defect costs more at a greater charge, by these energies it never takes that charge with the Fermi level in the gap. For interstitial Cl (−), C on H (−), C on H (3−), a lower form of C on O (2−), H on C (3−), O on C (2−), O on S (2−), a lower form of Cl on C (−) and Cl on C (3−) there is only a rough estimate from PBEsol, by which each would pin the Fermi level later. S on Cl (−) has 1 C at 1.74 Å, where Cl had 1 C at 1.74 Å.", "HSE06 often falls short in a gap this wide. DD-RSH-CAM, a hybrid whose exact exchange follows the crystal's screening in r²SCAN, puts the band edges 4.7 eV apart, by our DFT code and without spin–orbit coupling. In oxides that is often 0.5 eV or more too wide. With its edges in place of HSE06's, the same defects would give a p-type limit of 1.67 eV. In our tests on four oxides and nitrides, published n-type limits lay within about 0.2 eV of DD-RSH-CAM's, and three p-type ones between the two hybrids'.", "The C vacancy (4+), the C vacancy (3+), the H vacancy (3+), the H vacancy (2+), the O vacancy (4+), the O vacancy (3+), the S vacancy (2+), the Cl vacancy (3+), the Cl vacancy (2+), interstitial C (2+), interstitial C (4+), interstitial C (3+), interstitial H (3+), interstitial H (2+), interstitial O (4+), interstitial O (3+), interstitial S (4+), interstitial S (3+), interstitial Cl (3+), interstitial Cl (2+), C on H (3+), C on H (2+), C on O (4+), C on O (3+), C on S (2+), C on S (+), C on Cl (3+), C on Cl (2+), H on C (3+), H on C (2+), H on O (3+), H on O (2+), H on S (3+), H on S (2+), H on Cl (2+), H on Cl (+), O on C (4+), O on C (3+), O on H (3+), O on H (2+), O on S (2+), O on S (+), O on Cl (3+), O on Cl (2+), S on C (4+), S on C (3+), S on H (3+), S on H (2+), S on O (2+), S on O (+), S on Cl (3+), S on Cl (2+), Cl on H (2+), Cl on H (+), Cl on O (3+), Cl on O (2+), Cl on S (3+) and Cl on S (2+) are left out, since each doesn't hold that charge here, and takes electrons from the valence band or from distant atoms. The C vacancy (4−), the C vacancy (3−), the H vacancy (3−), the H vacancy (2−), the O vacancy (4−), the O vacancy (3−), the S vacancy (2−), the S vacancy (−), the Cl vacancy (3−), the Cl vacancy (2−), interstitial C (4−), interstitial C (3−), interstitial H (3−), interstitial H (2−), interstitial O (2−), interstitial O (−), interstitial S (4−), interstitial S (3−), interstitial Cl (3−), C on O (4−), C on O (3−), C on S (2−), C on Cl (3−), C on Cl (2−), H on O (3−), H on O (2−), H on S (3−), H on S (2−), H on Cl (2−), H on Cl (−), O on C (4−), O on C (3−), O on H (3−), O on H (2−), O on S (4−), O on S (3−), O on Cl (3−), O on Cl (2−), S on C (4−), S on C (3−), S on H (3−), S on H (2−), S on O (2−), S on O (−), S on Cl (3−), S on Cl (2−), Cl on C (5−), Cl on C (4−), Cl on H (2−), Cl on H (−), Cl on O (3−), Cl on S (3−) and Cl on S (2−) are left out, since each doesn't hold that charge here, and gives electrons to the conduction band or to distant atoms. Whether a defect holds a charge was tested only in PBEsol or r²SCAN, so a state that is left out might be held with the Fermi level between r²SCAN's band edge and HSE06's. A hole or an electron in a wide orbital that is made of a band's own states is taken to move with that band's edge from r²SCAN to HSE06. The formation energies above include that change, which is 0.63 eV for the H vacancy (+), 0.32 eV for the S vacancy (+, spin 1/2), 0.63 eV for interstitial O (2+), 0.32 eV for interstitial O (+, spin 1/2), 0.63 eV for interstitial S (2+), 0.32 eV for interstitial S (+, spin 1/2), 0.63 eV for C on O (2+), 0.32 eV for C on O (+, spin 1/2), 0.63 eV for O on Cl (+), 0.65 eV for the O vacancy (2−), 0.65 eV for interstitial S (2−), 0.32 eV for C on S (−, spin 1/2) and 0.65 eV for S on C (2−).", "The remaining notes are on the crystal's structure and ground state.", "The crystal's relaxation moved far from the starting structure.", "Its volume ends 6% smaller and its cell's b ends 8% shorter than in the measured structure from which it began. The calculation leaves out thermal and zero-point expansion."]}, "run_times": {"this_property": ["Our DFT code, r²SCAN single point, 2 runs (66 atoms): 13 s (18 k-points) and 26 s (60 k-points) on 16 vCPUs (Intel Xeon).", "Our DFT code, r²SCAN single point with band energies, 4 runs (66 atoms): from 11 s (40 k-points, bands at 4 k-points) to 43 s (18 k-points, bands at 96 k-points) on 16 vCPUs, summing to 91 s.", "Our DFT code, HSE06 single point with band energies (66 atoms, 18 k-points, bands at 2 k-points): 4.5 min on 32 vCPUs (Intel Xeon).", "Our DFT code, r²SCAN DFPT Γ-point phonons, permittivity and Born charges with their ground state (66 atoms, 24 k-points, further k-points of its own for the field's response): 3.0 min on 16 vCPUs (AMD EPYC).", "pydefect, finite-size charge corrections, 564 runs: 2 to 5 s each on 4 vCPUs, summing to 27 min.", "Our DFT code, r²SCAN DFPT permittivity and Born charges with their ground state (66 atoms, 24 k-points, further k-points of its own for the field's response): 64 s on 16 vCPUs (Intel Xeon).", "Our DFT code, RPA@r²SCAN dielectric matrix at one q-point with its ground state (66 atoms, 2 k-points, 2,684 empty bands, 100 eV screening cutoff): 6.2 min on 16 vCPUs (Intel Xeon).", "Our DFT code, DD-RSH-CAM single point (66 atoms, 18 k-points): 3.3 min on 32 vCPUs (Intel Xeon).", "Our DFT code, DD-RSH-CAM's screened stand-in single point with band energies (66 atoms, 18 k-points, bands at 2 k-points): 5.2 min on 32 vCPUs (Intel Xeon).", "Its runs, timed or not, include those on the perfect crystal, and any on an element, but not those behind its hull of competing phases."]}}